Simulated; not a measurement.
{"formula": "NiTi(PO4)2", "space_group": "R3", "property": "band gap and magnetic moments under pressure", "method": {"name": "r²SCAN+U (U = 2.4 eV on Ni and 1.4 eV on Ti), from cells of slightly less and more volume with the shape and atoms relaxed, at 0 K", "program": "dft", "known_error": "In our tests of r²SCAN on nine mostly stiff crystals without moments, the gap's dE/d ln V was on average 1.0 eV from the measured one and its dE/dP 7 meV per GPa, though a soft crystal's error per GPa can be many times that, and those tests say nothing of a magnet's slopes."}, "notes": ["The remaining notes are on the crystal's structure and ground state.", "In our tests on oxides of divalent Mn or Ni, the gap in r²SCAN with a U was mostly too narrow, by up to 1.8 eV.", "r²SCAN+U can choose the wrong magnetic order, or give one to a crystal that really has none."], "caution": "Some of these results are doubtful; see the notes after them.", "structure": {"cell": {"a": 8.543, "c": 20.365}, "sites": [["Ni", "3a", 0, 0, 0], ["Ni", "3a", 0, 0, 0.1381], ["Ni", "3a", 0, 0, 0.4992], ["Ti", "3a", 0, 0, 0.3527], ["Ti", "3a", 0, 0, 0.6427], ["Ti", "3a", 0, 0, 0.8556], ["P", "9b", 0.0379, 0.6681, 0.4149], ["P", "9b", 0.0387, 0.3714, 0.9121], ["O", "9b", 0.0062, 0.1923, 0.3073], ["O", "9b", 0.0044, 0.8109, 0.8096], ["O", "9b", 0.0196, 0.1822, 0.9234], ["O", "9b", 0.0177, 0.8373, 0.4236], ["O", "9b", 0.1303, 0.4626, 0.8504], ["O", "9b", 0.1592, 0.6924, 0.3556], ["O", "9b", 0.1659, 0.6895, 0.7357], ["O", "9b", 0.1641, 0.4907, 0.2425]], "relaxed_in": "r²SCAN+U (U = 2.4 eV on Ni and 1.4 eV on Ti)", "starting_structure": "a calculated one from the Materials Project"}, "values": {"gap_slope_with_pressure_meV_per_GPa": 3.7, "gap_slope_with_log_volume_eV": -0.53, "least_direct_gap_slope_with_log_volume_eV": -0.54, "log_moment_slope_with_log_volume": -0.03, "hydrostatic_bulk_modulus_GPa": 142}, "ground_state": {"method": "r²SCAN+U", "program": "dft", "energy_above_hull_meV_per_atom": 23, "band_gap_eV": 2.7, "magnetic_order": "antiferromagnetic"}, "notes_on_the_results": {"notes": ["With 2% less and more volume (steps of 0.02 in ln V), and the shape and atoms relaxed, in the same magnetic order, the pressure changes by +2.95 and −2.73 GPa, which is a bulk modulus of 142 GPa. Each 1% of volume changes a by 0.28% and c by 0.44%.", "The r²SCAN+U gap changes by +14 meV when squeezed and by −8 meV when stretched, so dE/d ln V is −0.53 eV and dE/dP is 3.7 meV per GPa. The two sides differ, so that slope is rough.", "The least direct gap changes by +13 meV when squeezed and by −8 meV when stretched, so its dE/d ln V is −0.54 eV and its dE/dP is 3.8 meV per GPa. The two sides differ, so that slope is rough.", "The integral of the spin density's size, which is 0.17 μB per atom, changes by +0.06% when squeezed and by −0.06% when stretched, so d ln m/d ln V is −0.03.", "A slope of under 1 eV in the volume is within the method's error, so even its sign is unsure."]}, "run_times": {"this_property": ["r²SCAN+U relaxation in a fixed cell, 5 runs (72 atoms, 49 k-points, spin-polarised): from 2.6 min (4 steps) to 4.3 min (6 steps) on 16 vCPUs (AMD EPYC), summing to 18 min.", "r²SCAN+U single point with band energies, 3 runs (72 atoms, 49 k-points, spin-polarised): from 77 s to 2.6 min (both of those: bands at 32 k-points) on 16 vCPUs (AMD EPYC), summing to 5.3 min.", "Together these used 6.1 vCPU-hours."]}}